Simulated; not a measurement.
{"formula": "Ho3Os4Si13", "space_group": "Pm-3n", "property": "Mössbauer parameters", "of": {"nucleus": "189Os"}, "method": {"name": "r²SCAN", "program": "our DFT code", "known_error": "These runs use's own PAW data, which differ from the ground state's."}, "notes": ["The parameters are for atoms at rest. Velocities are for the γ ray of 36.2 keV. The coupling is eQVzz, for the ground level's tabulated quadrupole moment Q of +860 mb (Stone, IAEA, INDC(NDS)-0833, 2021).", "The isomer shift is against a source of ¹⁸⁹Ir, from the density at the nucleus by a straight line that is fitted to the measured shifts of 5 sites. So few sites, none of them in an alloy, make the known error itself unsure, and three of them are complex ions, which we calculated in salts of our own choice. We haven't compared this nucleus's calculated couplings with measured ones. Any hyperfine field from the 4f moments of Ho is left out.", "Spin–orbit coupling is left out, which can move the gradients at and beside Os. In our tests it moved some heavy elements' by next to nothing, and Bi's in Bi₂Se₃ by over half.", "The remaining notes are on the crystal's structure and ground state.", "Ho is calculated as trivalent, with its 4f electrons held in the core, so their moment and levels are left out. Its PAW file is pslibrary's, regenerated with an added f projector that was set by agreement with VASP.", "The ground state's values with spin–orbit coupling are our DFT code's without it, plus the changes that VASP finds in r²SCAN, since our DFT code can't add it with our PAW files that hold 4f electrons in the core."], "structure": {"cell": {"a": 8.76}, "sites": [["Ho", "6c", 0.25, 0, 0.5], ["Os", "8e", 0.25, 0.25, 0.25], ["Si", "2a", 0, 0, 0], ["Si", "24k", 0, 0.138, 0.2785]], "relaxed_in": "r²SCAN", "starting_structure": "a calculated one from the Materials Project"}, "values": {"sites": {"Os": {"isomer_shift_mm_per_s": -0.36, "quadrupole_coupling_mm_per_s": -0.99, "Vzz_1e21_V_per_m2": -1.4, "asymmetry": 0, "Vzz_axis": "along ⟨111⟩"}}}, "ground_state": {"method": "r²SCAN", "program": "our DFT code", "energy_above_hull_meV_per_atom": 125, "magnetic_order_without_4f_moments": "none"}, "notes_on_the_results": {"notes": ["By Löwdin's projections in our DFT code, Os's d orbitals hold 7.30 electrons, and dxy + dx²−y² − (dxz + dyz)/2 − dz² is +0.12, with z along the axis of Vzz. These counts move charge from anions to cations, so they compare only between sites with like neighbours, and to about 0.03 electron. A positive imbalance makes Vzz more positive, but uneven p orbitals, which aren't counted, often outweigh it."]}, "run_times": {"this_property": ["Our DFT code, r²SCAN single point with electric field gradients (40 atoms, 256 k-points): 2.5 min on 4 vCPUs (Intel Xeon).", "Our DFT code, r²SCAN single point with electric field gradients on a coarser k-mesh as a check (40 atoms, 5×5×5 k-mesh): 51 s on 4 vCPUs (Intel Xeon).", "Our DFT code, r²SCAN single point (40 atoms, 128 k-points): 19 s on 16 vCPUs (AMD EPYC).", "Together these used 18 vCPU-minutes."]}}